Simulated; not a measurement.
{"formula": "Bi2InGaO6", "space_group": "P2_1/c", "property": "refractive index and optical absorption", "method": {"name": "r²SCAN with spin–orbit coupling, by independent particles, with the shift that would give HSE06's gap without the coupling, and without excitons, local fields or phonons", "program": "dft", "known_error": "In our tests it missed 15 measured gaps of compounds of Tl, Pb or Bi by 0.4 eV on average, mostly too low, and eight refractive indices were 4% too high."}, "notes": ["Each transition is smeared by 0.1 eV, which limits how well an onset is placed.", "The remaining notes are on the crystal's structure and ground state.", "With spin–orbit coupling a gap in r²SCAN is usually too narrow, so it needn't be nearer the real one than the gap without."], "structure": {"cell": {"a": 5.47, "b": 5.849, "c": 9.618, "beta": 124.33}, "sites": [["Bi", "4e", 0.2329, 0.0464, 0.7425], ["In", "2a", 0, 0, 0], ["Ga", "2d", 0.5, 0, 0.5], ["O", "4e", 0.147, 0.1778, 0.4576], ["O", "4e", 0.2651, 0.7084, 0.4424], ["O", "4e", 0.3716, 0.0378, 0.2612]], "relaxed_in": "r²SCAN", "starting_structure": "a calculated one from the Alexandria database"}, "values": {"refractive_index_at_long_wavelengths": 2.44, "electronic_permittivity": 5.96, "refractive_index_at_589_nm": 2.57, "refractive_index_at_589_nm_by_polarisation": {"along b": 2.54, "at 4° from c": 2.58, "nearly perpendicular to the bc plane": 2.6}, "birefringence_at_long_wavelengths": 0.051, "birefringence_at_589_nm": 0.061, "abbe_number": 14, "onset_of_direct_absorption_at_1_per_μm_eV": 3.55, "onset_above_band_gap_eV": 0.07, "onset_of_direct_absorption_at_10_per_μm_eV": 3.67, "direct_absorption_at_589_nm_per_μm": 0, "efficiency_of_an_ideal_solar_cell_0.5_μm_thick_by_direct_absorption_percent": 1.0}, "ground_state": {"method": "r²SCAN", "program": "dft", "energy_above_hull_meV_per_atom": 68, "magnetic_order": "none"}, "notes_on_the_results": {"notes": ["Every transition is moved up by 0.65 eV, which without the coupling would make the least direct gap 4.06 eV, as in HSE06. The coupling narrows r²SCAN's least direct gap by 0.51 eV, to 2.90 eV, which the shift makes 3.55 eV. It narrows r²SCAN's band gap by 0.50 eV, and the same change turns the 3.98 eV in HSE06 into 3.48 eV.", "The polarisations' onsets lie close together: their spread, from where one reaches 1 per μm to where all do, is 0.02 eV.", "Up to 11 eV, the mean ε₂, smoothed by 0.1 eV, has peaks of 6.6 at 4.1 eV, 8.2 at 5.7 eV and 6.8 at 7.2 eV.", "Without the coupling, by the same functional and shift, absorption would reach 1 per μm at 4.06 eV, which is 0.08 eV above its band gap of 3.98 eV; the index at 589 nm would be 2.47; the Abbe number would be 19.0; a film's efficiency would be 0.0%.", "The remaining notes are on the crystal's structure and ground state.", "Without spin–orbit coupling, a wide gap in r²SCAN of an oxide of Bi is typically within about 10% of the measured edge of absorption."]}, "run_times": {"this_property": ["r²SCAN single point (20 atoms, 36 k-points): 10 s on 4 vCPUs (AMD EPYC).", "HSE06 single point with band energies (20 atoms, 24 k-points, bands at 11 k-points): 24 s on 16 vCPUs (AMD EPYC).", "r²SCAN+SOC single point with band energies (20 atoms, 36 k-points, with a search for the band edges over many further k-points): 19 s on 16 vCPUs (AMD EPYC).", "r²SCAN+SOC single point with independent-particle optics (20 atoms, 54 k-points, 1,458-point k-mesh for the optics, 298 bands): 18 min on 16 vCPUs (Intel Xeon).", "r²SCAN single point with independent-particle optics (20 atoms, 54 k-points, 1,458-point k-mesh for the optics, 149 bands): 1.7 min on 16 vCPUs (AMD EPYC).", "r²SCAN single point with independent-particle optics (20 atoms, 72 k-points, 36-point k-mesh for the optics, 149 bands, k·p interpolation between the k-points): 70 s on 4 vCPUs (AMD EPYC).", "Together these used 5.5 vCPU-hours."]}}